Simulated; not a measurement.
{"formula": "EuAl2Si2", "space_group": "P-3m1", "property": "band gap", "method": {"name": "HSE06, without phonons or spin–orbit coupling", "program": "dft", "known_error": "In our tests HSE06 closed several narrow gaps, of up to 0.3 eV, and an optical one of 0.75 eV. A zero can also be false where the real crystal has a lower symmetry."}, "notes": ["The remaining notes are on the crystal's structure and ground state.", "r²SCAN puts Eu's filled 4f levels too high, which narrows the gap of a compound of divalent Eu or closes it, and its volume can be 5% too small.", "r²SCAN can choose the wrong magnetic order in a metal."], "caution": "The crystal's structure or ground state is in some doubt; see the notes after the results.", "structure": {"cell": {"a": 4.178, "c": 7.094}, "sites": [["Eu", "1a", 0, 0, 0], ["Al", "2d", "1/3", "2/3", 0.3693], ["Si", "2d", "1/3", "2/3", 0.7317]], "relaxed_in": "r²SCAN", "starting_structure": "a measured one from the Crystallography Open Database"}, "values": {"band_gap_eV": 0.0}, "ground_state": {"method": "r²SCAN", "program": "dft", "energy_above_hull_meV_per_atom": 0, "band_gap_eV": 0.0, "magnetic_order": "ferromagnetic", "kind_of_order_is_decided_in_this_method": false}, "notes_on_the_results": {"notes": ["Neither spin has a gap at the Fermi level in HSE06.", "The remaining notes are on the crystal's structure and ground state.", "Learned potentials relaxed some other structures of this formula and put them higher, and DFT didn't calculate them, so one may still be lower.", "The magnetic order is undecided, since the lowest states are too close to rank with confidence."]}, "run_times": {"this_property": ["HSE06 single point with band energies, 2 runs (5 atoms, 196 k-points, bands at 6 k-points, spin-polarised): 92 s to 1.7 min each on 16 vCPUs (AMD EPYC).", "PBEsol+U single point, 2 runs (5 atoms, 36 k-points, spin-polarised): 5 s each on 4 vCPUs (AMD EPYC).", "PBEsol+U search for the lowest filling of the orbitals (5 atoms, 36 k-points, spin-polarised, light settings): 5 s on 4 vCPUs (AMD EPYC).", "Together these used 53 vCPU-minutes."]}}